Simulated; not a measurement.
{"formula": "Cu3Zn2Al", "space_group": "Cmmm", "property": "relaxed structure and formation energy", "method": {"name": "r²SCAN", "program": "dft", "known_error": "On alloys and other crystals with few anions or none in our tests, it missed measured formation enthalpies by 0.05 eV per atom and volumes by 1.5% on average. Its competing phases and elements may have used one too. Put on one zero, their energies agreed within 0.13 meV per atom in nine of ten, but about one magnetic run in fifty ended in another state."}, "notes": ["The hull is built from a list of measured and predicted phases of these elements, in the same method. Most of those were relaxed by a learned potential and then loosely by DFT, which in a few left the potential's cell as it was.", "In our tests the cohesive energies of 22 transition metals missed by 0.4 eV per atom on average, and a compound carries its elements' errors in proportion.", "The states at the Fermi level are averaged over about 0.1 eV.", "A label such as Cu1 counts that element's sites, in the structure's order.", "The formation energy is relative to fcc Cu, hcp Zn and fcc Al.", "Our list of phases has no other structure of this formula, so none was compared."], "values": {"formation_energy_eV_per_atom": -0.161, "energy_above_hull_meV_per_atom": 13, "cohesive_energy_eV_per_atom": 3.2, "band_gap_eV": 0.0, "states_at_fermi_level_per_eV_per_atom": 0.2, "unenhanced_sommerfeld_coefficient_mJ_per_K2_per_mol_of_atoms": 0.46, "density_g_per_cm3": 7.67, "volume_Å3_per_atom": 12.57, "magnetic_order": "none", "dimensions_of_bonding": 3, "is_polar": false, "nearest_neighbours_Å": {"Cu–Al": 2.53, "Cu–Zn": 2.54}, "neighbours": {"Cu1": "4 Al at 2.54 Å, 4 Zn at 2.54 Å and 4 Cu at 2.88 Å", "Cu2": "2 Al at 2.53 Å, 6 Zn at 2.54 Å and 4 Cu (2 at 2.88 and 2 at 2.89 Å)", "Zn": "8 Cu at 2.54 Å, 2 Zn at 2.87 Å and 2 Al at 2.89 Å", "Al": "8 Cu (4 at 2.53 and 4 at 2.54 Å) and 4 Zn at 2.89 Å"}, "shortest_distances_of_other_pairs_Å": {"Al–Al": 3.03}, "lowest_mixture_of_other_formulas": [{"formula": "Cu5Zn8", "space_group": "I-43m", "share_of_atoms": 0.542, "formation_energy_eV_per_atom": -0.126, "structure_is_from": "the Materials Project"}, {"formula": "Cu9Al4", "space_group": "P-43m", "share_of_atoms": 0.325, "formation_energy_eV_per_atom": -0.23, "structure_is_from": "the Materials Project"}, {"formula": "CuAl", "space_group": "C2/m", "share_of_atoms": 0.133, "formation_energy_eV_per_atom": -0.238, "structure_is_from": "the Materials Project"}], "energy_above_that_mixture_meV_per_atom": 13}, "structure": {"cell": {"a": 4.077, "b": 12.223, "c": 3.027}, "sites": [["Cu", "2a", 0, 0, 0], ["Cu", "4i", 0, 0.3338, 0], ["Zn", "4j", 0, 0.1671, 0.5], ["Al", "2c", 0.5, 0, 0.5]], "relaxed_in": "r²SCAN", "before_relaxation": {"source": "a calculated one from the Alexandria database", "space_group": "Cmmm", "cell": {"a": 4.017, "b": 12.141, "c": 3.231}, "sites": [["Cu", "2a", 0, 0, 0], ["Cu", "4i", 0, 0.3353, 0], ["Zn", "4j", 0, 0.1679, 0.5], ["Al", "2c", 0.5, 0, 0.5]]}}, "notes_on_the_results": {"notes": ["DFT reaches this structure both by itself and after a learned potential has taken the relaxation's first steps. No distortion of lower symmetry was looked for, except any that an order of spins or orbitals brings, so the crystal may be unstable against one.", "No lower state came from starting with parallel spins."]}, "run_times": {"relaxation_and_ground_state": ["The learned potential PET-MAD, first guess at the structure, which DFT may not use (6 atoms): 20 s on 4 vCPUs (Intel Xeon).", "r²SCAN single point, 6 runs (6 atoms): from 7 s (384 k-points, light settings) to 17 s (1,188 k-points) on 4 vCPUs (AMD EPYC), summing to 70 s.", "r²SCAN relaxation, 4 runs (6 atoms): from 12 s (243 k-points, 4 steps) to 32 s (486 k-points, 11 steps) on 4 vCPUs (AMD EPYC), summing to 95 s.", "r²SCAN relaxation (6 atoms, 1,188 k-points, 4 steps): 11 s on 16 vCPUs (AMD EPYC).", "r²SCAN single point with band energies (6 atoms, 560 k-points, bands at 432 k-points): 8 s on 16 vCPUs (AMD EPYC).", "Together these used 17 vCPU-minutes."]}}